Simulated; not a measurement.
{"formula": "Mg2(BO3)F", "space_group": "Pnma", "property": "point defect", "of": {"defect": "interstitial H"}, "method": {"name": "r²SCAN supercell at one k-point, searched from several starting structures in PBEsol, relaxed in VASP, given its energies by single points in our DFT code, corrected for its size, and set against HSE06's band edges", "program": "VASP 6.6.1 for the supercells' structures, with our DFT code for their energies, our DFT code for the band edges and the permittivity, and pydefect 0.10.1 for the correction", "known_error": "Hydrogen's levels were 0.07 eV from measured ones on average in eight semiconductors, though in wide gaps it came out deep where a shallow state is also seen; formation energies were 0.5 eV off for Schottky and Frenkel pairs, nearly all in halides, and a like calculation of neutral oxygen vacancies was 0.8 eV off. All those tests but the oxygen vacancies' had VASP's energies for the supercells, and not our DFT code's. The cells weren't relaxed again in our DFT code, which would usually change the energies only slightly."}, "notes": ["Charges from +1 to −1 were calculated, in a supercell of 112 atoms whose images lie 11.2 Å apart. There, at one mean-value k-point, away from Γ, VASP relaxed eleven defect structures with PBEsol, and then, with r²SCAN, the best at each charge that the defect held. A relaxation stops, often at its first step in the second functional, once it is predicted to gain under 4 meV more in the first or 8 meV in the second, and that gain is counted. One that runs out of steps may have up to 50 meV left. The size correction (after Kumagai and Oba) uses a static permittivity of 5.9 to 9.1 by axis.", "Only its likeliest places were calculated, so a lower one may have been missed. Only the nearest neighbours are listed, so longer bonds may be left out. HSE06 often makes so wide a gap too narrow, by a few tenths of an eV or, in the widest, by over 2 eV, so levels may lie further from one edge or both than is given, and one just inside the true gap may be missed. The edges' error also passes into the formation energies of charged states, and of those with a shallow or localised carrier.", "The remaining notes are on the crystal's structure and ground state.", "The gap in r²SCAN is typically 20 to 30% too narrow, by our tests."], "caution": "Some of these results are doubtful; see the notes after them.", "values": {"host_band_gap_eV": 6.54, "stable_charges": [1, -1], "transition_levels": [{"charges": "+1/-1", "above_valence_band_eV": 4.18, "below_conduction_band_eV": 2.36}], "formation_energy_with_fermi_level_at_valence_band_top_eV": {"+1": -2.21, "-1": 6.15}, "formation_energy_with_fermi_level_in_mid_gap_eV": 1.06, "growth_for_these_energies": {"favours_the_defect": "most", "chemical_potentials_from_elements_at_0_K_eV": {"H": -0.71}, "in_equilibrium_with": ["H₂ gas at 1000 K and 1 bar"]}}, "structure": {"cell": {"a": 9.328, "b": 3.091, "c": 9.41}, "sites": [["Mg", "4c", 0.1017, 0.25, 0.1813], ["Mg", "4c", 0.1345, 0.25, 0.57], ["B", "4c", 0.173, 0.25, 0.87], ["O", "4c", 0.0285, 0.25, 0.8571], ["O", "4c", 0.2387, 0.25, 0.0025], ["O", "4c", 0.2569, 0.25, 0.7483], ["F", "4c", 0.0081, 0.25, 0.39]], "relaxed_in": "r²SCAN", "starting_structure": "a measured one from the Crystallography Open Database"}, "ground_state": {"method": "r²SCAN", "program": "our DFT code", "energy_above_hull_meV_per_atom": 4, "magnetic_order": "none"}, "notes_on_the_results": {"notes": ["Aligned by the mean electrostatic potential, HSE06's valence-band top lies 0.91 eV below r²SCAN's, and its conduction-band bottom 0.25 eV above r²SCAN's, whose gap is 5.38 eV with the supercell's settings. Unless it is said below, a deep level stays put while those edges move, so its depth changes by that edge's shift.", "The formation energies and levels are from single points in our DFT code with r²SCAN, at the same k-point, on the structures that VASP relaxed: the perfect cell's and the defect's at charges of +1, 0 and −1, and also as the trapped electron distorts it. The elements' energies are our DFT code's too, as the chemical potentials are. The structures, the spins and the orbitals that decide which states count are VASP's. So are r²SCAN's own gap and band edges above.", "The level (+1/−1) takes more than one electron at once (negative U), and there the charge 0 lies 0.59 eV higher with its electron self-trapped (and its self-interaction taken out).", "At a charge of +1, it has 1 O at 1.06 Å. At a charge of −1, it has 2 B at 1.33 Å.", "These further numbers aren't settled. The distortion that traps the electron costs 2.83 eV, so that its light would peak at 1.94 eV.", "With the Fermi level at the valence-band top, the formation energy is 2.56 eV at a charge of 0. By these runs that charge is never stable.", "H₂ is taken as no richer than at 1000 K and 1 bar, and all else is at 0 K. Steam and hydrogen's other gaseous compounds are counted only as solids at 0 K, so in a crystal that hydrogen reduces easily the true formation energy is higher. With the Fermi level less than 2.21 eV above the valence-band top, or less than 0.39 eV below the conduction-band bottom, its energy is below zero, so it would form until it had pushed the Fermi level back."]}, "run_times": {"this_property": ["Our DFT code, r²SCAN single point (28 atoms, 32 k-points): 9 s on 4 vCPUs (AMD EPYC).", "Our DFT code, HSE06 single point with band energies (28 atoms, 24 k-points, bands at 2 k-points): 66 s on 16 vCPUs (AMD EPYC).", "Our DFT code, r²SCAN single point with band energies (28 atoms, 108 k-points, bands at 4 k-points): 21 s on 4 vCPUs (AMD EPYC).", "Our DFT code, r²SCAN DFPT Γ-point phonons, permittivity and Born charges with their ground state (28 atoms, 32 k-points, further k-points of its own for the field's response): 67 s on 16 vCPUs (AMD EPYC).", "pydefect, finite-size charge corrections, 16 runs: 2 to 6 s each on 4 vCPUs (AMD EPYC), summing to 43 s.", "Our DFT code, r²SCAN single point, 5 runs (1 k-point): from 30 s (112 atoms) to 2.2 min (113 atoms, spin-polarised) on 4 vCPUs (Intel Xeon), summing to 5.8 min.", "Our DFT code, r²SCAN single point with band energies (28 atoms, 108 k-points, bands at 14 k-points): 43 s on 4 vCPUs (Intel Xeon).", "Its runs, timed or not, include those on the perfect crystal, and any on an element, but not those behind its hull of competing phases."]}}